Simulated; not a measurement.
{"formula": "Bi17W3O34", "space_group": "P1", "property": "band gap and magnetic moments under pressure", "method": {"name": "r²SCAN+U (U = 3 eV on W), from cells of slightly less and more volume with the shape and atoms relaxed, at 0 K", "program": "dft", "known_error": "In our tests of r²SCAN on nine mostly stiff crystals without moments, the gap's dE/d ln V was on average 1.0 eV from the measured one and its dE/dP 7 meV per GPa, though a soft crystal's error per GPa can be many times that, and those tests say nothing of a magnet's slopes."}, "notes": ["The slopes leave out spin–orbit coupling, which can change them.", "The remaining notes are on the crystal's structure and ground state.", "The gap in r²SCAN+U may be too narrow, but a U on Mo or W can also open a gap in a crystal that is really a metal.", "The magnetic orders were compared without spin–orbit coupling, which is strong on W, and can change which is lowest.", "r²SCAN+U can choose the wrong magnetic order, or give one to a crystal that really has none.", "A U can give moments to a compound with one d electron that really has none, as it does the metal SrVO₃, and VO₂, whose ions really pair."], "caution": "The crystal's structure or ground state is in some doubt; see the notes after the results.", "structure": {"cell": {"a": 10.341, "b": 10.463, "c": 10.461, "alpha": 108.44, "beta": 105.95, "gamma": 113.5}, "sites": [["Bi", "1a", 0, 0, 0], ["Bi", "1a", 0.0115, 0.3308, 0.8562], ["Bi", "1a", 0.1686, 0.063, 0.6854], ["Bi", "1a", 0.2251, 0.387, 0.5405], ["Bi", "1a", 0.2546, 0.7393, 0.4792], ["Bi", "1a", 0.335, 0.103, 0.3966], ["Bi", "1a", 0.411, 0.8191, 0.1866], ["Bi", "1a", 0.4549, 0.1437, 0.0653], ["Bi", "1a", 0.5175, 0.4861, 0.9263], ["Bi", "1a", 0.5844, 0.848, 0.8497], ["Bi", "1a", 0.6783, 0.5384, 0.6707], ["Bi", "1a", 0.715, 0.9201, 0.5848], ["Bi", "1a", 0.7627, 0.2514, 0.457], ["Bi", "1a", 0.8078, 0.5926, 0.359], ["Bi", "1a", 0.8768, 0.9402, 0.2773], ["Bi", "1a", 0.9031, 0.3014, 0.1601], ["Bi", "1a", 0.9681, 0.6614, 0.083], ["W", "1a", 0.0783, 0.6682, 0.7689], ["W", "1a", 0.3243, 0.4261, 0.2467], ["W", "1a", 0.6215, 0.2153, 0.8178], ["O", "1a", 0.05, 0.9364, 0.2024], ["O", "1a", 0.064, 0.2517, 0.0797], ["O", "1a", 0.1554, 0.8752, 0.8316], ["O", "1a", 0.1778, 0.6722, 0.9479], ["O", "1a", 0.1985, 0.6453, 0.6787], ["O", "1a", 0.2218, 0.5031, 0.3558], ["O", "1a", 0.2881, 0.272, 0.667], ["O", "1a", 0.2765, 0.7947, 0.3016], ["O", "1a", 0.2942, 0.2906, 0.372], ["O", "1a", 0.3264, 0.5337, 0.1437], ["O", "1a", 0.3311, 0.2602, 0.1139], ["O", "1a", 0.4476, 0.0638, 0.6453], ["O", "1a", 0.3851, 0.0226, 0.2101], ["O", "1a", 0.517, 0.276, 0.9359], ["O", "1a", 0.4984, 0.8075, 0.6099], ["O", "1a", 0.5429, 0.6063, 0.7883], ["O", "1a", 0.5255, 0.5514, 0.3845], ["O", "1a", 0.5928, 0.2839, 0.5137], ["O", "1a", 0.6421, 0.4118, 0.8101], ["O", "1a", 0.66, 0.1187, 0.9462], ["O", "1a", 0.6391, 0.9975, 0.4022], ["O", "1a", 0.6779, 0.3311, 0.2518], ["O", "1a", 0.7632, 0.6424, 0.1138], ["O", "1a", 0.7763, 0.8838, 0.7923], ["O", "1a", 0.7586, 0.1486, 0.7271], ["O", "1a", 0.8167, -0.0223, 0.0711], ["O", "1a", 0.8706, 0.3852, 0.9881], ["O", "1a", 0.8921, 0.5881, 0.5779], ["O", "1a", 0.9128, 0.6739, 0.8614], ["O", "1a", 0.9896, 0.1959, 0.4033], ["O", "1a", 1.0184, 0.8951, 0.4581], ["O", "1a", 0.9463, 0.4129, 0.6941], ["O", "1a", 0.9771, 0.568, 0.2991], ["O", "1a", 0.9934, 0.1076, 0.7137]], "relaxed_in": "r²SCAN+U (U = 3 eV on W)", "starting_structure": "a calculated one from the Materials Project"}, "values": {"gap_slope_with_pressure_meV_per_GPa": -26.6, "gap_slope_with_log_volume_eV": 1.31, "least_direct_gap_slope_with_log_volume_eV": 1.24, "log_moment_slope_with_log_volume": null, "hydrostatic_bulk_modulus_GPa": 49.3}, "ground_state": {"method": "r²SCAN+U", "program": "dft", "energy_above_hull_meV_per_atom": 49, "band_gap_eV": 1.76, "band_gap_with_spin_orbit_eV": 1.58, "magnetic_order": "ferromagnetic", "kind_of_order_is_decided_in_this_method": false}, "notes_on_the_results": {"notes": ["With 2% less and more volume (steps of 0.02 in ln V), and the shape and atoms relaxed, in the same magnetic order, the pressure changes by +1.06 and −0.91 GPa, which is a bulk modulus of 49.3 GPa. Each 1% of volume changes a by 0.45%, b by 0.27% and c by 0.36%, and the angles too.", "The r²SCAN+U gap changes by −28 meV when squeezed and by +24 meV when stretched, so dE/d ln V is 1.31 eV and dE/dP is −26.6 meV per GPa.", "The least direct gap changes by −27 meV when squeezed and by +22 meV when stretched, so its dE/d ln V is 1.24 eV and its dE/dP is −25.1 meV per GPa.", "The moments are too weak for a slope, at 0.022 μB per atom. From the squeezed cell to the stretched one, the integral of the spin density's size is 0.022, 0.022 and 0.022 μB per atom.", "The remaining notes are on the crystal's structure and ground state.", "The crystal's relaxation moved far from the starting structure.", "The magnetic order is undecided, since the lowest states are too close to rank with confidence. The spins lie 10.3 Å or more apart and hardly couple, so they would be paramagnetic at all but the lowest temperatures.", "The ground state's band edges weren't searched for again with spin–orbit coupling, so its gap with that may be too wide."]}, "run_times": {"this_property": ["r²SCAN+U relaxation in a fixed cell, 9 runs (54 atoms, 4×4×4 k-mesh, spin-polarised): from 10 min (5 steps) to 21 min (9 steps) on 16 vCPUs (AMD EPYC), summing to 2.4 h.", "r²SCAN+U single point with band energies, 3 runs (54 atoms, 4×4×4 k-mesh, bands at 70 k-points, spin-polarised): 4.4 to 6.9 min each on 16 vCPUs (AMD EPYC), summing to 16 min.", "Together these used 43 vCPU-hours."]}}